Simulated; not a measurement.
{"formula": "FePtInO6", "space_group": "P4_2nm", "property": "band gap", "method": {"name": "HSE06, without phonons or spin–orbit coupling", "program": "dft", "known_error": "In our tests on 44 magnetic insulators of 3d metals, HSE06 missed the measured gap, mostly an edge of absorption, by 0.7 eV on average, and was usually too wide."}, "notes": ["Those differ slightly, which adds to the error of any difference between the runs, and can by itself fail a check.", "Whether the gap is direct is judged in the zone of the magnetic cell, which is twice as large as the crystal's primitive cell and folds its bands.", "Spin–orbit coupling, which is left out, may change this gap.", "The remaining notes are on the crystal's structure and ground state.", "The magnetic orders were compared without spin–orbit coupling, which is strong on Pt, and can change which is lowest.", "r²SCAN+U can choose the wrong magnetic order, or give one to a crystal that really has none."], "caution": "Some of these results are doubtful; see the notes after them.", "values": {"band_gap_eV": 0.84, "gap_type": "indirect", "least_direct_gap_eV": 0.92, "band_gap_with_spin_orbit_eV": null, "sizes_of_the_largest_moments_within_atomic_spheres_μB": {"Fe": 3.98, "Pt": 0.6, "O": 0.2}}, "structure": {"cell": {"a": 4.652, "c": 9.524}, "sites": [["Fe", "2a", 0, 0, 0], ["Pt", "2a", 0, 0, 0.3323], ["In", "2a", 0, 0, 0.6646], ["O", "4c", 0.1818, 0.1818, 0.1676], ["O", "4c", 0.1998, 0.1998, 0.4866], ["O", "4c", 0.2098, 0.2098, 0.8384]], "relaxed_in": "r²SCAN+U (U = 2.5 eV on Fe)", "starting_structure": "a calculated one from the Alexandria database"}, "ground_state": {"method": "r²SCAN+U", "program": "dft", "energy_above_hull_meV_per_atom": 189, "band_gap_eV": 0.21, "band_gap_with_spin_orbit_eV": 0.15, "magnetic_order": "antiferromagnetic"}, "notes_on_the_results": {"notes": ["HSE06 can hold up moments and open a false gap in a compound of a 4d or 5d metal that is really a metal, as many ruthenates and molybdates are.", "HSE06 with spin–orbit coupling isn't set up here for magnets. The change that the coupling makes in r²SCAN+U would leave a gap of 0.79 eV, but what it does to this partly filled shell there needn't hold in HSE06.", "The remaining notes are on the crystal's structure and ground state.", "The ground state's band edges weren't searched for again with spin–orbit coupling, so its gap with that may be too wide."]}, "run_times": {"this_property": ["HSE06 single point with band energies, 3 runs (36 atoms, 32 k-points, spin-polarised): from 2.3 min (bands at 6 k-points) to 6.3 min (bands at 4 k-points) on 32 vCPUs, summing to 11 min.", "PBEsol+U single point, 6 runs (36 atoms, 9 k-points, spin-polarised): 14 to 26 s each on 4 vCPUs (AMD EPYC), summing to 2.0 min.", "PBEsol+U search for the lowest filling of the orbitals (36 atoms, 9 k-points, spin-polarised, light settings): 1.7 min on 4 vCPUs (AMD EPYC).", "HSE06 single point with band energies (36 atoms, 32 k-points, bands at 4 k-points, spin-polarised): 3.7 h on 32 vCPUs (AMD EPYC).", "Together these used 124 vCPU-hours."]}}